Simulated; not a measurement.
{"formula": "ScVGe", "space_group": "P4/nmm", "property": "orbital make-up of the electronic states", "method": {"name": "r²SCAN, with Löwdin's projections of the states", "program": "our DFT code", "known_error": "In our tests on 61 crystals, our DFT code and VASP agreed within 0.05 eV on a centre and 1 point on a share nine times in ten, but another choice of orbitals often changes a share by 10 to 60% of itself, and typically moves a centre by 0.1 eV, or by 0.3 for an early metal's d and 0.7 for a metal's p."}, "notes": ["Our DFT code projects the states on free atoms' orbitals, made orthogonal by Löwdin's method, and our own script averages over energy, so counts and shares are approximate.", "A shell's centre is the mean energy of the middle 80% of its filled states, over all its element's atoms, and its marks are the means around their 10% and 90% points. Its count includes its share of the bonds, so a formally empty shell has one too.", "Energies are from the Fermi level, and states are counted down to −17 eV. A shell may have gaps between its marks, so its centre is a mean and needn't be a level. Weight in a distant band can pull a mark far out, and the centre too.", "Densities of states are of both spins, and are converged to about 5%, except beside narrow peaks and in dips. Those at the Fermi level are averaged over about 0.1 eV, so beside a steep edge they take in its tail.", "The rest of the states lies in shells that aren't named, such as most elements' outer s, or in no orbital, as between the atoms. Most metals' empty p shells aren't projected on, so their neighbours' counts and shares take in part of that weight.", "The d shell of Sc is wide enough to take in part of the neighbours' states, so its weight in the filled states and at the Fermi level can be too high."], "caution": "The crystal's structure or ground state is in some doubt; see the notes after the results.", "values": {"filled_shells": {"Sc 3d": {"electrons_per_atom": 1.9, "centre_eV": -1.75, "lower_mark_eV": -5.7, "upper_mark_eV": -0.3}, "V 3d": {"electrons_per_atom": 4.0, "centre_eV": -1.46, "lower_mark_eV": -3.6, "upper_mark_eV": -0.4}, "Ge 4s": {"electrons_per_atom": 1.4, "centre_eV": -9.02, "lower_mark_eV": -9.8, "upper_mark_eV": -6.8}, "Ge 4p": {"electrons_per_atom": 3.4, "centre_eV": -2.83, "lower_mark_eV": -4.5, "upper_mark_eV": -1.2}}, "states_at_the_fermi_level_per_eV_per_atom": 0.48, "mean_states_per_eV_per_atom_in_ranges_from_the_fermi_level": {"−1.5 to 0 eV": 0.95, "−0.3 to 0 eV": 0.57, "0 to 0.3 eV": 0.51, "0 to 1.5 eV": 0.81}, "shares_at_the_fermi_level_percent": {"V 3d": 51, "Sc 3d": 39, "Ge 4p": 5, "the rest": 6}, "states_at_the_fermi_level_per_eV_per_atom_of_its_element": {"Sc 3d": 0.55, "V 3d": 0.73, "Ge 4s": 0.004, "Ge 4p": 0.069}}, "structure": {"origin_choice": 2, "cell": {"a": 3.753, "c": 7.25}, "sites": [["Sc", "2c", 0.25, 0.25, 0.3498], ["V", "2a", 0.75, 0.25, 0], ["Ge", "2c", 0.25, 0.25, 0.7526]], "relaxed_in": "r²SCAN", "starting_structure": "a calculated one from the Alexandria database"}, "ground_state": {"method": "r²SCAN", "program": "our DFT code", "energy_above_hull_meV_per_atom": 0, "magnetic_order": "ferromagnetic", "kind_of_order_is_decided_in_this_method": false}, "notes_on_the_results": {"notes": ["Within 1.5 eV of the Fermi level the density of states, per eV and atom and averaged over about 0.1 eV, is highest (1.60) at −1.15 eV. It stays above half of that from −1.38 to −0.68 eV. Within 1.5 eV of the Fermi level it is lowest (0.48) at the Fermi level.", "The remaining notes are on the crystal's structure and ground state.", "The magnetic order is undecided, since the lowest states are too close to rank with confidence. DFT often gives a metal weak moments that the real one lacks, so this one's may not be real."]}, "run_times": {"this_property": ["Our DFT code, r²SCAN single point with density of states (6 atoms, 500 k-points, 2,916-point k-mesh for the density of states, spin-polarised): 24 s on 16 vCPUs (AMD EPYC)."]}}